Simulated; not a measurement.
{"formula": "Ca2Au5Al3", "space_group": "Cmc2_1", "property": "electric field gradients and quadrupole couplings", "method": {"name": "r²SCAN", "program": "dft", "known_error": "These runs use's own PAW data, which differ from the ground state's."}, "notes": ["The gradients are for atoms at rest. Vzz is the tensor's principal value of largest size. A coupling is the size of eQVzz/h, for the isotope's tabulated quadrupole moment Q (Stone, IAEA, INDC(NDS)-0833, 2021). A site's number counts its element's sites in the structure's order.", "Spin–orbit coupling is left out, which can move the gradients at and beside Au. In our tests it moved some heavy elements' by next to nothing, and Bi's in Bi₂Se₃ by over half."], "caution": "Some of these results are doubtful; see the notes after them.", "structure": {"cell": {"a": 4.5, "b": 24.503, "c": 7.103}, "sites": [["Ca", "4a", 0, 0.0211, 0], ["Ca", "4a", 0, 0.3205, 0.0749], ["Au", "4a", 0, 0.1027, 0.6977], ["Au", "4a", 0, 0.2089, 0.882], ["Au", "4a", 0, 0.2117, 0.3035], ["Au", "4a", 0, 0.3817, 0.4797], ["Au", "4a", 0, 0.4491, 0.8067], ["Al", "4a", 0, 0.1076, 0.3291], ["Al", "4a", 0, 0.2804, 0.5946], ["Al", "4a", 0, 0.4486, 0.1812]], "relaxed_in": "r²SCAN", "starting_structure": "a calculated one from the Alexandria database"}, "values": {"sites": {"Ca1": {"Vzz_1e21_V_per_m2": 0.72, "asymmetry": 0.88, "isotope": "43Ca", "quadrupole_coupling_size_MHz": 0.711, "highest_NQR_line_MHz": 0.14}, "Ca2": {"Vzz_1e21_V_per_m2": 1.89, "asymmetry": 0.41, "isotope": "43Ca", "quadrupole_coupling_size_MHz": 1.87, "highest_NQR_line_MHz": 0.393}, "Au1": {"Vzz_1e21_V_per_m2": 17.9, "asymmetry": 0.54, "Vzz_axis": "at 73° to its shortest bond (to Al)", "isotope": "197Au", "quadrupole_coupling_size_MHz": 237, "highest_NQR_line_MHz": 124}, "Au2": {"Vzz_1e21_V_per_m2": 3.66, "asymmetry": 0.24, "Vzz_axis": "towards a neighbouring Au", "isotope": "197Au", "quadrupole_coupling_size_MHz": 48.4, "highest_NQR_line_MHz": 24.5}, "Au3": {"Vzz_1e21_V_per_m2": -2.6, "asymmetry": 0.59, "Vzz_axis": "at 20° to its shortest bond (to Al)", "isotope": "197Au", "quadrupole_coupling_size_MHz": 34.4, "highest_NQR_line_MHz": 18.2}, "Au4": {"Vzz_1e21_V_per_m2": -11.4, "asymmetry": 0.12, "Vzz_axis": "at 83° to its shortest bond (to Al)", "isotope": "197Au", "quadrupole_coupling_size_MHz": 151, "highest_NQR_line_MHz": 75.5}, "Au5": {"Vzz_1e21_V_per_m2": 7.27, "asymmetry": 0.17, "Vzz_axis": "at 80° to its shortest bond (to Al)", "isotope": "197Au", "quadrupole_coupling_size_MHz": 96.2, "highest_NQR_line_MHz": 48.3}, "Al1": {"Vzz_1e21_V_per_m2": -2.76, "asymmetry": 0.87, "isotope": "27Al", "quadrupole_coupling_size_MHz": 9.77, "highest_NQR_line_MHz": 2.64}, "Al2": {"Vzz_1e21_V_per_m2": 1.26, "asymmetry": 0.08, "isotope": "27Al", "quadrupole_coupling_size_MHz": 4.47, "highest_NQR_line_MHz": 1.34}, "Al3": {"Vzz_1e21_V_per_m2": 0.61, "asymmetry": 0.69, "isotope": "27Al", "quadrupole_coupling_size_MHz": 2.15, "highest_NQR_line_MHz": 0.598}}}, "ground_state": {"method": "r²SCAN", "program": "dft", "energy_above_hull_meV_per_atom": 84, "magnetic_order": "none"}, "notes_on_the_results": {"notes": ["At Au3, a coarser mesh of k-points changes the gradient by 5%.", "By Löwdin's projections in the DFT code, Au1's d orbitals hold 9.63 electrons, and dxy + dx²−y² − (dxz + dyz)/2 − dz² is 0.00, with z along the axis of Vzz; Au4's d orbitals hold 9.69 electrons, and dxy + dx²−y² − (dxz + dyz)/2 − dz² is −0.01, with z along the axis of Vzz; Au5's d orbitals hold 9.59 electrons, and dxy + dx²−y² − (dxz + dyz)/2 − dz² is −0.01, with z along the axis of Vzz. These counts move charge from anions to cations, so they compare only between sites with like neighbours, and to about 0.03 electron. A positive imbalance makes Vzz more positive, but uneven p orbitals, which aren't counted, often outweigh it.", "The gradient at Au1, Au2, Au3, Au4 and Au5 is less sure than the known error says. Those of linear gold(I) were 11 to 38% too small, and those of square-planar gold(III) up to 1.9 mm/s off, most of all where the measured one is near zero.", "At Ca1, Ca2, Al1, Al2 and Al3, a coarser mesh of k-points may change the gradient by up to a quarter, or by 0.04 × 10²¹ V/m² where it is small.", "Where the asymmetry is near 1, Vzz's sign and axis say little."]}, "run_times": {"this_property": ["r²SCAN single point with electric field gradients (20 atoms, 560 k-points): 4.3 min on 4 vCPUs (Intel Xeon).", "r²SCAN single point with electric field gradients on a coarser k-mesh as a check (20 atoms, 288 k-points): 98 s on 4 vCPUs (Intel Xeon).", "r²SCAN single point (20 atoms, 288 k-points): 52 s on 16 vCPUs (Intel Xeon).", "Together these used 38 vCPU-minutes."]}}